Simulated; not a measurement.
{"formula": "CsOH", "space_group": "Pnma", "property": "point defect", "of": {"defect": "interstitial H"}, "method": {"name": "HSE06 supercell at one k-point, with the atoms held where r²SCAN left them after a search in PBEsol, and corrected for its size", "program": "VASP 6.6.1, with our DFT code for the band gap and the permittivities, and pydefect 0.10.1 for the correction", "known_error": "Hydrogen's levels were 0.09 eV from measured ones on average in eight semiconductors, though in wide gaps it came out deep where a shallow state is also seen."}, "notes": ["Charges from +1 to −1 were calculated, in a supercell of 60 atoms whose images lie 9.8 Å apart. There, at one mean-value k-point, away from Γ, VASP relaxed ten defect structures with PBEsol, and then, with r²SCAN, the best at each charge that the defect held. A relaxation stops, often at its first step in the second functional, once it is predicted to gain under 4 meV more in the first or 8 meV in the second, and that gain is counted. One that runs out of steps may have up to 50 meV left. The size correction (after Kumagai and Oba) uses a static permittivity of 10.5 to 12.3 by axis.", "Only its likeliest places were calculated, so a lower one may have been missed. Only the nearest neighbours are listed, so longer bonds may be left out.", "The remaining notes are on the crystal's structure and ground state.", "The gap in r²SCAN is typically 20 to 30% too narrow, by our tests."], "caution": "Some of these results are doubtful; see the notes after them.", "structure": {"cell": {"a": 4.502, "b": 4.332, "c": 11.414}, "sites": [["Cs", "4c", 0.2466, 0.25, 0.1117], ["O", "4c", 0.222, 0.25, 0.844], ["H", "4c", 0.377, 0.25, 0.7849]], "relaxed_in": "r²SCAN", "starting_structure": "a calculated one from the Materials Cloud three-dimensional crystals database, as copied in the data set Massive Atomic Diversity"}, "values": {"host_band_gap_eV": 5.43, "stable_charges": [1, -1], "transition_levels": [{"charges": "+1/-1", "above_valence_band_eV": 3.88, "below_conduction_band_eV": 1.54}]}, "ground_state": {"method": "r²SCAN", "program": "our DFT code", "energy_above_hull_meV_per_atom": 0, "magnetic_order": "none"}, "notes_on_the_results": {"notes": ["VASP then ran HSE06 on four of the defect's structures and on the perfect cell, with the atoms held. Those are the states that were stable in r²SCAN or might become so, and the hybrid hasn't tested any other charge. The valence-band top is the perfect cell's highest level, moved by r²SCAN's step from its k-point to the true top, and the gap of 5.4 eV is HSE06's by our DFT code.", "As the Fermi level rises through the gap, the defect's charge goes from +1 to −1. (+1/−1) lies 3.88 eV above the valence-band top and 1.54 eV below the conduction-band bottom. It takes more than one electron at once (negative U), and there the charge 0 lies 0.89 eV higher.", "Counting from the valence-band top, the study from r²SCAN's energies, in the same gap, has (+1/−1) at 3.87 eV.", "At a charge of +1, it has 1 O at 0.97 Å, and one H atom has moved 1.2 Å away from it. At a charge of −1, it has 2 H at 1.69 Å, and 2 H atoms have moved 1.2 to 1.3 Å towards it.", "At a charge of +1, HSE06 leaves a force of 0.8 eV/Å, net of any in the perfect cell, on an atom, so that state might gain up to some tenths of an eV by relaxing.", "HSE06 often makes so wide a gap too narrow, by a few tenths of an eV or, in the widest, by over 2 eV, so levels may lie further from one edge or both than is given, and one just inside the true gap may be missed."]}, "run_times": {"this_property": ["Our DFT code, r²SCAN single point (12 atoms, 48 k-points): 8 s on 4 vCPUs (Intel Xeon).", "Our DFT code, HSE06 single point with band energies (12 atoms, 24 k-points, bands at 1 k-point): 27 s on 16 vCPUs (AMD EPYC).", "Our DFT code, r²SCAN single point with band energies (12 atoms, 96 k-points, bands at 4 k-points): 14 s on 4 vCPUs (Intel Xeon).", "Our DFT code, r²SCAN DFPT Γ-point phonons, permittivity and Born charges with their ground state (12 atoms, 48 k-points, further k-points of its own for the field's response): 19 s on 16 vCPUs (AMD EPYC).", "pydefect, finite-size charge corrections, 17 runs: 2 to 4 s each on 4 vCPUs, summing to 39 s.", "Its runs, timed or not, include those on the perfect crystal, and the semilocal search for the defect's structures."]}}